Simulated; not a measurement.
{"formula": "Na2CaZrSe4", "space_group": "P2/m", "property": "band gap", "method": {"name": "HSE06, without phonons or spin–orbit coupling, but for the values that name the coupling", "program": "dft", "known_error": "In our tests on 150 semiconductors to which it gave 1 to 4 eV, HSE06 missed the measured gap by 0.3 eV on average, and was up to about 1 eV too narrow in ionic ones."}, "notes": ["In our tests on 16 gaps under 4 eV, HSE06 with the coupling was 0.2 eV narrower than measured on average, and it can be 1 eV narrower in an ionic crystal."], "structure": {"cell": {"a": 7.055, "b": 4.015, "c": 7.195, "beta": 108.29}, "sites": [["Na", "1a", 0, 0, 0], ["Na", "1e", 0.5, 0.5, 0], ["Ca", "1f", 0, 0.5, 0.5], ["Zr", "1g", 0.5, 0, 0.5], ["Se", "2m", 0.2654, 0, 0.7299], ["Se", "2n", 0.2749, 0.5, 0.2745]], "relaxed_in": "r²SCAN+rVV10", "starting_structure": "a calculated one from the Alexandria database"}, "values": {"band_gap_eV": 1.41, "gap_type": "direct", "valence_top_at": "Γ", "conduction_bottom_at": "Γ", "least_direct_gap_eV": 1.41, "band_gap_with_spin_orbit_eV": 1.34}, "ground_state": {"method": "r²SCAN+rVV10", "program": "dft", "energy_above_hull_meV_per_atom": 26, "band_gap_eV": 0.96, "magnetic_order": "none"}, "notes_on_the_results": {"notes": ["The gap with spin–orbit coupling is HSE06's, less the 0.07 eV that the coupling takes from the gap in r²SCAN on this structure."]}, "run_times": {"this_property": ["HSE06 single point with band energies (8 atoms, 80 k-points, bands at 3 k-points): 12 s on 16 vCPUs (AMD EPYC).", "r²SCAN single point, 2 runs (8 atoms): 8 s (54 k-points) and 17 s (210 k-points) on 4 vCPUs (Intel Xeon).", "r²SCAN single point with band energies (8 atoms, 120 k-points, bands at 210 k-points): 8 s on 16 vCPUs (AMD EPYC).", "r²SCAN single point with band energies (8 atoms, 120 k-points, bands at 15 k-points): 14 s on 4 vCPUs (Intel Xeon).", "r²SCAN+SOC single point with band energies (8 atoms, 80 k-points, with a search for the band edges over many further k-points): 7 s on 16 vCPUs (AMD EPYC).", "Together these used 9.8 vCPU-minutes.", "Of these, the runs added for a study of the band edges with spin–orbit coupling (methods run: r²SCAN, r²SCAN+SOC) used 6.6 vCPU-minutes.", "A calculation may also rest on runs that weren't added for it."]}}